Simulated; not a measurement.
{"formula": "La4RuAu3", "space_group": "P4/mmm", "property": "magnetic ground state among collinear orders", "method": {"name": "r²SCAN", "program": "dft", "known_error": "On metals with no moment on V to Ni or in an f shell in our tests, it told rightly whether a magnet has a net moment or is an antiferromagnet in 4 of 7, gave moments to 7 of 18 that have no magnetic order, and made weak magnets' moments several times too large. Its competing phases and elements may have used any of our builds. Put on one zero, their energies agreed within 0.13 meV per atom in nine of ten, but about one magnetic run in fifty ended in another state."}, "notes": ["The moments are spins alone, and a site's is that within a sphere whose radius is about 0.4 of its atom's shortest bond.", "A label such as La1 counts that element's sites, in the structure's order.", "The values with spin–orbit coupling rest on a further run, with no atom moved and the spins started along c. All the others leave it out.", "The crystal lies 85 meV per atom above another structure of this formula, one built by analogy with a form of La₄AgAu₃, in space group Pm.", "The magnetic orders were compared without spin–orbit coupling, which is strong on Ru, and can change which is lowest."], "caution": "Some of these results are doubtful; see the notes after them.", "structure": {"cell": {"a": 3.679, "c": 15.188}, "sites": [["La", "2g", 0, 0, 0.1124], ["La", "2g", 0, 0, 0.3718], ["Ru", "1c", 0.5, 0.5, 0], ["Au", "1d", 0.5, 0.5, 0.5], ["Au", "2h", 0.5, 0.5, 0.2462]], "relaxed_in": "r²SCAN", "starting_structure": "a calculated one from the Alexandria database"}, "values": {"magnetic_order": "antiferromagnetic", "kind_of_order_is_decided_in_this_method": false, "net_moment_μB_per_formula_unit": 0.0, "site_moments_μB": {"La1": [0.05, -0.05], "Ru": [0.49, -0.49]}, "with_spin_orbit": {"sizes_of_spin_moments_μB": {"Ru": 0.49}}, "without_it_on_the_same_k_points": {"sizes_of_spin_moments_μB": {"Ru": 0.53}}, "list_of_orders": [{"order": "the ground state's order (spins opposed in all of the Ru–Ru pairs at 15.19 Å)", "energy_meV_per_magnetic_atom": -0.3}, {"order": "parallel spins", "energy_meV_per_magnetic_atom": 0}, {"order": "no moments", "energy_meV_per_magnetic_atom": 6.2}]}, "ground_state": {"method": "r²SCAN", "program": "dft", "energy_above_hull_meV_per_atom": 85}, "notes_on_the_results": {"notes": ["By their coarse meshes of k-points, the list's energies can be several meV off.", "The magnetic order is undecided, since the lowest states are too close to rank with confidence. One of them has a net moment of 0.3 μB per formula unit, and the values are for another. Spins are parallel out to 15.17 Å, and opposed in all of the Ru–Ru pairs at 15.19 Å and in none at 15.61 Å. The spins form alternating (001) layers, 15.2 Å apart. DFT often gives a metal weak moments that the real one lacks, so this one's may not be real.", "This is the lowest state found from seven collinear starts. The list's distances and energies, per Ru, are from rougher runs with fewer k-points, on the structure relaxed from parallel spins. With the full k-points, and relaxed only where that promised a gain, this state lies 1.1 meV per Ru below parallel spins. Relaxing this order promised next to no gain, so its structure is the one to which the parallel start relaxed."]}}